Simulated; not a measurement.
{"formula": "Sr2BiPtO6", "space_group": "C2/m", "property": "refractive index and optical absorption", "method": {"name": "r²SCAN by independent particles, moved to HSE06's gap, without excitons, local fields, phonons or spin–orbit coupling", "program": "dft", "known_error": "We have no test on magnets, and in our tests on 54 other crystals with direct gaps over 1.2 eV, it missed the refractive index measured below the gap by 3% on average."}, "notes": ["Spin–orbit coupling, which is left out, may change the gap and this spectrum.", "The onsets share the error of HSE06's gap. In our one test on a magnet of a 4d or 5d metal HSE06's gap was about 2 eV wider than the measured one, and in 44 magnetic insulators of 3d metals it missed by 0.7 eV on average.", "The remaining notes are on the crystal's structure and ground state.", "With spin–orbit coupling a gap in r²SCAN is usually too narrow, so it needn't be nearer the real one than the gap without.", "The magnetic orders were compared without spin–orbit coupling, which is strong on Pt, and can change which is lowest.", "r²SCAN can choose the wrong magnetic order, or give one to a crystal that really has none."], "caution": "Some of these results are doubtful; see the notes after them.", "structure": {"cell": {"a": 11.407, "b": 5.572, "c": 5.001, "beta": 109.95}, "sites": [["Sr", "4i", 0.2662, 0, 0.7908], ["Bi", "2a", 0, 0, 0], ["Pt", "2d", 0, 0.5, 0.5], ["O", "4i", 0.1816, 0, 0.2711], ["O", "8j", 0.0794, 0.2601, 0.7868]], "relaxed_in": "r²SCAN", "starting_structure": "a calculated one from the Alexandria database"}, "values": {"refractive_index_at_long_wavelengths": 2.34, "electronic_permittivity": 5.52, "refractive_index_at_589_nm": 3.37, "refractive_index_at_589_nm_by_polarisation": {"at 8° from a": 2.19, "nearly perpendicular to the ab plane": 2.6, "along b": 5.32}, "birefringence_at_long_wavelengths": 0.419, "birefringence_at_589_nm": 3.132, "abbe_number": null, "onset_of_direct_absorption_at_1_per_μm_eV": 1.88, "onset_above_band_gap_eV": 0.15, "onset_of_direct_absorption_at_10_per_μm_eV": 2.1, "direct_absorption_at_589_nm_per_μm": 11, "efficiency_of_an_ideal_solar_cell_0.5_μm_thick_by_direct_absorption_percent": 19.2}, "ground_state": {"method": "r²SCAN", "program": "dft", "energy_above_hull_meV_per_atom": 61, "magnetic_order": "antiferromagnetic"}, "notes_on_the_results": {"notes": ["Every transition is moved up by 1.16 eV, which makes the least direct gap 1.85 eV, as in HSE06. The band gap in HSE06 is 1.72 eV, and without phonons nothing is absorbed between the two.", "The transition across r²SCAN's least direct gap is forbidden or nearly so: its Kane energy 2|p|²/m is under 0.01 eV. No transition at that point up to 3.0 eV higher has a mean Kane energy of 1 eV.", "Some polarisation reaches 1 per μm at 1.85 eV, and at 2.00 eV all of them do, a spread of 0.15 eV. The first polarisation lies at 15° from b and the last at 33° from c, 81° apart.", "Up to 9 eV, the mean ε₂, smoothed by 0.1 eV, has 5 peaks, of which the lowest in energy and the most prominent are 4.8 at 2.2 eV, 4.5 at 3.6 eV, 5.5 at 6.9 eV and 4.7 at 8.7 eV.", "Light of 589 nm lies above the direct gap, so the index there is the real part of a complex one, which we haven't tested and which can change fast with the wavelength. The mean index doesn't rise from 656 nm to 486, where it is 2.78 and 2.28, so it has no Abbe number.", "The mean indices, the absorption, its onsets and the efficiency are from n and k averaged over the three principal polarisations, whose permittivities are the eigenvalues of the complex tensor. The electronic permittivity is the mean of those eigenvalues in the static limit, and so needn't be the mean index squared. At 589 nm the three polarisations have indices of 2.19, 2.60 and 5.32, and coefficients 4πk/λ of 2.0, 1.9 and 30 per μm. The onsets that are given for single polarisations are for linear ones, which needn't be these. Where the polarisations differ much, a real film or powder can be far from their mean, depending on its grains' size and orientation.", "Sunlight (AM1.5G) offers 21.8 mA/cm² above the band gap of 1.72 eV, of which a film 500 nm thick on a mirror, with no reflection at its front, absorbs 14.7 by direct transitions. With only the radiative loss of a perfect absorber with that gap, a film's efficiency would be 19.2%. That is as uncertain as the absorption near the edge.", "The shift exceeds the gap that it corrects, so the strength of the absorption near the edge is uncertain. Where that absorption is strong, the index is uncertain too, even at long wavelengths. In a magnet one shift for all transitions is crude, and those within an ion's own shell, which colour many such crystals, are missing. With Bi, spin–orbit coupling could lower the edge by anything from almost nothing to about 1.2 eV, and no value from this spectrum is corrected for that. If p, d or f levels of Bi and Pt form a band edge, spin–orbit coupling mixes them, which can brighten a weak or forbidden transition, though not one that parity forbids, and can shrink the spread between polarisations.", "HSE06 can hold up moments and open a false gap in a compound of a 4d or 5d metal that is really a metal, as many ruthenates and molybdates are.", "The remaining notes are on the crystal's structure and ground state.", "Without a U, the gap in r²SCAN of a compound with moments on an open d shell can be several times too narrow."]}, "run_times": {"this_property": ["HSE06 single point with band energies (20 atoms, 24 k-points, bands at 5 k-points, spin-polarised): 34 s on 16 vCPUs (AMD EPYC).", "r²SCAN single point with independent-particle optics (20 atoms, 140 k-points, 182 bands, k·p interpolation between the k-points, spin-polarised): 87 s on 16 vCPUs (AMD EPYC).", "r²SCAN single point with independent-particle optics (20 atoms, 140 k-points, 1 k-point for the optics, 57 empty bands, spin-polarised): 36 s on 16 vCPUs (AMD EPYC).", "Together these used 42 vCPU-minutes."]}}